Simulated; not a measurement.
{"formula": "K3SmAs2S8", "space_group": "C2/c", "property": "an insulator's optical gap, which is its quasiparticle gap less the exciton's binding", "method": {"name": "G₀W₀ with the Bethe–Salpeter equation, starting from the crystal as relaxed in r²SCAN+rVV10", "program": "dft", "as_run": ["Optical gap by G₀W₀ and the Bethe–Salpeter equation, in the DFT code, from r²SCAN's states on its structure from r²SCAN+rVV10. Spin–orbit coupling, phonons and the ions' screening are left out."], "by_quantity": ["optical gap: G₀W₀ and the Bethe–Salpeter equation, for the lowest exciton, which may be dark or indirect; estimated for the indirect exciton, with the direct one at 3.01 eV"], "in_general": "The lowest singlet exciton's binding energy is taken off G₀W₀'s gap from r²SCAN, which copper can make 1 eV too low. Spin–orbit coupling, phonons and the ions' screening are left out. The result missed 45 measured optical gaps above 3 eV by 0.4 eV on average, against HSE06's 0.8. It was 0.3 eV too high in d⁰ and f⁰ oxides under 5 eV, probably partly because our basis is incomplete, and averaged 0.3 too low above 5 eV. The DFT code calculates the quasiparticle levels and solves the equation. Our own scripts extrapolate both in k-points and basis, subtract the binding from the gap, and use the Wannier–Mott formula for an exciton that is too wide.", "caveats": ["No parameter was fitted to measurement, but r²SCAN is G₀W₀'s usual start here because it came nearest to measured gaps in tests, which may have included this crystal.", "Our PAW files hold the 4f electrons of Sm in the core, as those of a trivalent ion, so its 4f moments and levels are left out unless a method treats that shell by name."]}, "notes": ["Optical gap by G₀W₀ and the Bethe–Salpeter equation, in the DFT code, from r²SCAN's states on its structure from r²SCAN+rVV10. Spin–orbit coupling, phonons and the ions' screening are left out.", "The 4f electrons of Sm are held in the core, so this is the gap between the other bands, and any 4f level inside it is missed. There is no harder PAW file with that core, so every run has the usual one for Sm."], "structure": {"cell": {"a": 10.365, "b": 18.595, "c": 8.753, "beta": 116.46}, "sites": [["K", "4a", 0, 0, 0], ["K", "4e", 0, 0.2362, 0.25], ["K", "4e", 0, 0.4957, 0.25], ["Sm", "4e", 0, 0.7435, 0.25], ["As", "8f", 0.219, 0.3785, 0.1047], ["S", "8f", 0.0118, 0.3576, 0.5161], ["S", "8f", 0.1833, 0.1755, 0.6488], ["S", "8f", 0.2005, 0.1714, 0.0618], ["S", "8f", 0.2456, 0.0085, 0.872]], "relaxed_in": "r²SCAN+rVV10", "starting_structure": "a measured one from the Crystallography Open Database"}, "values": {"optical_gap_by_G₀W₀_and_the_Bethe–Salpeter_equation_in_eV": "2.86 (estimated for the indirect exciton, with the direct one at 3.01 eV)", "energy_of_the_lowest_direct_exciton_by_G₀W₀_and_the_Bethe–Salpeter_equation_in_eV": 3.01, "excess_of_the_least_direct_gap_over_the_band_gap_by_G₀W₀_before_the_exciton_in_eV": 0.15, "binding_energy_of_the_exciton_that_the_optical_gap_counts_in_eV": 0.7, "band_gap_by_G₀W₀_before_the_exciton_in_eV": 3.56, "is_found_to_have_a_dark_or_weak_lowest_exciton_with_no_bright_line_within_0.4_eV_(counted_as_no_if_its_brightness_isn't_calculated)": true}, "notes_on_the_results": {"notes": ["Band gap by G₀W₀: 3.56 eV, indirect, from the zone-boundary point k = (0, 1, 0) to Γ. The least direct gap is 3.71 eV, at the zone-boundary point k = (0, 1, 0). Here k is in the reciprocal axes of the conventional cell.", "On r²SCAN's bands, all moved by one shift, the equation binds the lowest singlet exciton by 0.77 eV below the least direct gap, with an electronic permittivity of 3.68 in the random-phase approximation, after numerical corrections to the 0.76 and 0.75 eV that meshes of 12 and 24 k-points give. On G₀W₀'s own levels, by a run on a coarse mesh, that becomes 0.70 eV.", "The lowest singlet is dark, with an oscillator strength under 0.0001 per nm³. It sets the optical gap all the same, since it can still absorb a little, by itself or with a phonon. The first bright line lies about 555 meV above it.", "Optical gap: 2.86 eV, with a numerical error of about 0.06 eV. That is an estimate of the indirect exciton's energy. Only the direct exciton is calculated, which lies at 3.01 eV, and the indirect one is taken to be bound as strongly. A compact exciton gains less from an indirect gap, so the real edge may lie somewhat higher. Light makes an indirect exciton only with a phonon, so absorption begins weakly."], "on_the_method": {"caveats": ["Optical gap: 2.86 eV, with a numerical error of about 0.06 eV. That is an estimate of the indirect exciton's energy."], "uncertainty_of_the_calculation": {"optical gap": "0.06 eV"}}}, "run_times": {"this_calculation": ["G₀W₀@r²SCAN quasiparticle energies with their ground state, 3 runs (28 atoms): from 26 s (4 k-points, 1,831 bands, 100 eV screening cutoff) to 62 s (1 k-point, 3,750 bands, 165 eV screening cutoff) on 16 vCPUs, summing to 2.4 min.", "G₀W₀@r²SCAN quasiparticle energies with their ground state, 2 runs (28 atoms, 1 k-point): 78 s (1,831 bands, 100 eV screening cutoff) and 2.1 min (1,961 bands, 105 eV screening cutoff) on 4 vCPUs (AMD EPYC).", "G₀W₀@r²SCAN quasiparticle energies with their ground state (28 atoms, 1 k-point, 7,305 bands, 260 eV screening cutoff): 1.9 min on 60 vCPUs (AMD EPYC).", "r²SCAN+rVV10 single point with band energies (28 atoms, 16 k-points, bands at 1 k-point): 6 s on 16 vCPUs (AMD EPYC).", "r²SCAN single point (28 atoms, 16 k-points): 39 s on 4 vCPUs (AMD EPYC).", "r²SCAN single point (28 atoms, 48 k-points): 9 s on 16 vCPUs (AMD EPYC).", "r²SCAN single point with band energies, 5 runs (28 atoms): from 6 s (16 k-points, bands at 10 k-points) to 19 s (48 k-points, bands at 9 k-points) on 16 vCPUs, summing to 66 s.", "r²SCAN DFPT permittivity and Born charges with their ground state (28 atoms, 36 k-points, 4×4×4 k-mesh for the field's response in a reduced basis): 5.2 min on 16 vCPUs (AMD EPYC).", "BSE@r²SCAN singlet and triplet excitons with their ground state and RPA screening, 3 runs (28 atoms, 34 valence and 12 conduction bands, 606 empty bands in the screening, 50 eV screening cutoff): from 1.8 min (12 k-points) to 5.3 min (24 k-points) on 16 vCPUs (AMD EPYC), summing to 8.9 min.", "BSE@r²SCAN singlet and triplet excitons with their ground state and RPA screening (28 atoms, 12 k-points, 48 valence and 47 conduction bands, 1,979 empty bands in the screening, 110 eV screening cutoff): 13 min on 32 vCPUs (AMD EPYC).", "BSE@G₀W₀@r²SCAN singlet exciton with its quasiparticle energies and ground state (28 atoms, 12 k-points, 34 valence and 12 conduction bands, 1,715 empty bands in the screening, 100 eV screening cutoff): 26 min on 16 vCPUs (AMD EPYC).", "Together these used 21 vCPU-hours."]}}